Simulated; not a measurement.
{"formula": "CsTmZnSe3", "space_group": "Cmcm", "property": "point defect", "of": {"defect": "Li on Zn's site"}, "method": {"name": "HSE06 supercell at one k-point, with the atoms held where r²SCAN+rVV10 left them after a search in PBEsol, and corrected for its size", "program": "VASP 6.6.1, with our DFT code for the band gap and the permittivities, and pydefect 0.10.1 for the correction", "known_error": "Only two deep acceptors' levels were checked, which were 0.06 and 0.13 eV deeper than measured; it binds localised holes less deeply than our study in r²SCAN, by up to 2 eV in the widest gaps."}, "notes": ["Charges from +1 to −1 were calculated, in a supercell of 48 atoms whose images lie 10.0 Å apart. There, at one mean-value k-point, away from Γ, VASP relaxed ten defect structures with PBEsol, and then, with r²SCAN+rVV10, the best at each charge that the defect held. A relaxation stops, often at its first step in the second functional, once it is predicted to gain under 4 meV more in the first or 8 meV in the second, and that gain is counted. One that runs out of steps may have up to 50 meV left. The size correction (after Kumagai and Oba) uses a static permittivity of 6.7 to 12.2 by axis.", "This Li has no valence electron left to give once the defect's charge is −1, so at +1 the further holes are on the host's atoms. Only the nearest neighbours are listed, so longer bonds may be left out.", "The remaining notes are on the crystal's structure and ground state.", "Tm is calculated as trivalent, with its 4f electrons held in the core, so their moment and levels are left out. Its PAW file is pslibrary's, regenerated with an added f projector that was set by agreement with VASP.", "Tm's empty 4f level may really lie below the conduction band, and narrow the gap.", "The gap in r²SCAN+rVV10 is usually too narrow, unless a real 4f level lies inside it."], "caution": "Some of these results are doubtful; see the notes after them.", "structure": {"cell": {"a": 4.08, "b": 15.806, "c": 10.761}, "sites": [["Cs", "4c", 0, 0.2583, 0.25], ["Tm", "4a", 0, 0, 0], ["Zn", "4c", 0, 0.5407, 0.25], ["Se", "4c", 0, 0.946, 0.25], ["Se", "8f", 0, 0.3822, 0.5556]], "relaxed_in": "r²SCAN+rVV10", "starting_structure": "a measured one from the Crystallography Open Database"}, "values": {"host_band_gap_eV": 3.07, "stable_charges": [1, -1], "further_charges_may_be_stable": true, "transition_levels": [{"charges": "+1/-1", "above_valence_band_eV": 0.17, "below_conduction_band_eV": 2.9}]}, "ground_state": {"method": "r²SCAN+rVV10", "program": "our DFT code", "energy_above_hull_meV_per_atom": 0, "magnetic_order_without_4f_moments": "none"}, "notes_on_the_results": {"notes": ["VASP then ran HSE06 on three of the defect's structures and on the perfect cell, with the atoms held. Those are the states that were stable in r²SCAN or might become so, and the hybrid hasn't tested any other charge. The valence-band top is the perfect cell's highest level, moved by r²SCAN's step from its k-point to the true top, and the gap of 3.1 eV is HSE06's by our DFT code. The 4f electrons of Tm are held in the core, so any band edge, level or trapping that they would bring is left out.", "As the Fermi level rises through the gap, the defect's charge goes from +1 to −1. (+1/−1) lies 0.17 eV above the valence-band top and 2.90 eV below the conduction-band bottom. It takes more than one electron at once, but there the charge 0 lies 0.09 eV higher by a hydrogen-like estimate, so near that a negative U isn't shown.", "Counting from the valence-band top, the study from r²SCAN+rVV10's energies, in the same gap, has (0/−1) at 0.24 eV. That study's energy at a charge of 0 isn't plain r²SCAN's, whose self-interaction tends to spread a carrier. The trapped hole's energy is taken from its orbital, as calculated in the same structure without that carrier.", "At a charge of −1, it has 4 Se at 2.49 to 2.58 Å, where Zn had 4 Se at 2.42 to 2.53 Å. At a charge of +1, it has 4 Se at 2.41 to 2.47 Å, where Zn had 4 Se at 2.42 to 2.53 Å, and lies 1.2 Å off the site, and 2 Se atoms have moved 0.9 Å towards the defect's site, and two Se have formed a bond of 2.45 Å.", "No starting structure put a second hole into the first one's distortion, so a state with two may lie lower than any here, which would deepen its level or add one.", "A charge of 0 came out stable in r²SCAN, and here its energy is only an estimate, so the level that skips it may be false.", "HSE06 often makes so wide a gap too narrow, by a few tenths of an eV or, in the widest, by over 2 eV, so levels may lie further from one edge or both than is given, and one just inside the true gap may be missed."]}, "run_times": {"this_property": ["Our DFT code, r²SCAN single point, 2 runs (12 atoms): 14 s (48 k-points) and 20 s (120 k-points) on 4 vCPUs (Intel Xeon).", "Our DFT code, r²SCAN single point with band energies (12 atoms, 48 k-points, bands at 52 k-points): 13 s on 16 vCPUs (Intel Xeon).", "Our DFT code, r²SCAN single point with band energies, 2 runs (12 atoms): 13 s (48 k-points, bands at 8 k-points) and 27 s (81 k-points, bands at 4 k-points) on 4 vCPUs (Intel Xeon).", "Our DFT code, HSE06 single point with band energies (12 atoms, 48 k-points, bands at 1 k-point): 2.8 min on 16 vCPUs (Intel Xeon).", "Our DFT code, r²SCAN DFPT Γ-point phonons, permittivity and Born charges with their ground state (12 atoms, 81 k-points, 768-point k-mesh for the field's response in a reduced basis): 26 min on 16 vCPUs (Intel Xeon).", "pydefect, finite-size charge corrections, 18 runs: 2 to 3 s each on 4 vCPUs, summing to 45 s.", "Its runs, timed or not, include those on the perfect crystal, and the semilocal search for the defect's structures."]}}